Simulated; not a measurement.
{"formula": "Mn2P5O16", "space_group": "P2/c", "property": "electric field gradients and quadrupole couplings", "method": {"name": "r²SCAN+U (U = 1.7 eV on Mn)", "program": "dft", "known_error": "In our tests on 74 crystals, none a known magnet or with a U, 83 quadrupole couplings lay typically 10% from the measured ones, but small ones can be far off, and in four salts with nearly degenerate d orbitals Fe's Mössbauer splittings were mostly 1.6 to 3 times too large."}, "notes": ["The gradients are for atoms at rest. Vzz is the tensor's principal value of largest size. A coupling is the size of eQVzz/h, for the isotope's tabulated quadrupole moment Q (Stone, IAEA, INDC(NDS)-0833, 2021). A site's number counts its element's sites in the structure's order.", "The gradients are those of the magnetic state, whose order, uneven filling of the orbitals or slight distortion can give a site a gradient or an asymmetry that the structure's symmetry forbids. Where it makes a site's atoms differ, the largest is given. An NQR line leaves out the hyperfine field of that order, which would split it.", "The remaining notes are on the crystal's structure and ground state.", "In our tests on oxides, the gap in r²SCAN with a U missed measured ones by 0.5 eV on average, and was about as often too wide as too narrow.", "r²SCAN+U can choose the wrong magnetic order, or give one to a crystal that really has none."], "caution": "The crystal's structure or ground state is in some doubt; see the notes after the results.", "structure": {"cell": {"a": 4.918, "b": 6.61, "c": 18.838, "beta": 90.14}, "sites": [["Mn", "4g", 0.2508, 0.1768, 0.4068], ["P", "2e", 0, 0.2518, 0.25], ["P", "4g", 0.2399, 0.1272, 0.5762], ["P", "4g", 0.2628, 0.4561, 0.1312], ["O", "4g", 0.0538, 0.0558, 0.9298], ["O", "4g", 0.0662, 0.3514, 0.0828], ["O", "4g", 0.1467, 0.131, 0.3048], ["O", "4g", 0.2052, 0.4039, 0.2124], ["O", "4g", 0.2191, 0.3099, 0.6334], ["O", "4g", 0.3478, 0.2168, 0.5084], ["O", "4g", 0.4242, 0.0247, 0.1126], ["O", "4g", 0.44, 0.4193, 0.3827]], "relaxed_in": "r²SCAN+U (U = 1.7 eV on Mn)", "starting_structure": "a calculated one from the Materials Project"}, "values": {"sites": {"Mn": {"Vzz_1e21_V_per_m2": -3.9, "asymmetry": 0.55, "Vzz_axis": "towards a neighbouring O", "isotope": "55Mn", "quadrupole_coupling_size_MHz": 31.1, "highest_NQR_line_MHz": 8.88}, "P1": {"Vzz_1e21_V_per_m2": -6.89, "asymmetry": 0.48}, "P2": {"Vzz_1e21_V_per_m2": 5.76, "asymmetry": 0.27}, "P3": {"Vzz_1e21_V_per_m2": -5.28, "asymmetry": 0.67}, "O1": {"Vzz_1e21_V_per_m2": 11.2, "asymmetry": 0.47, "isotope": "17O", "quadrupole_coupling_size_MHz": 6.92, "highest_NQR_line_MHz": 2.0}, "O2": {"Vzz_1e21_V_per_m2": 10.6, "asymmetry": 0.47, "isotope": "17O", "quadrupole_coupling_size_MHz": 6.53, "highest_NQR_line_MHz": 1.88}, "O3": {"Vzz_1e21_V_per_m2": 10.1, "asymmetry": 0.4, "isotope": "17O", "quadrupole_coupling_size_MHz": 6.23, "highest_NQR_line_MHz": 1.82}, "O4": {"Vzz_1e21_V_per_m2": 13.7, "asymmetry": 0.35, "isotope": "17O", "quadrupole_coupling_size_MHz": 8.48, "highest_NQR_line_MHz": 2.48}, "O5": {"Vzz_1e21_V_per_m2": 13.9, "asymmetry": 0.38, "isotope": "17O", "quadrupole_coupling_size_MHz": 8.59, "highest_NQR_line_MHz": 2.51}, "O6": {"Vzz_1e21_V_per_m2": 9.64, "asymmetry": 0.41, "isotope": "17O", "quadrupole_coupling_size_MHz": 5.97, "highest_NQR_line_MHz": 1.74}, "O7": {"Vzz_1e21_V_per_m2": 10.8, "asymmetry": 0.41, "isotope": "17O", "quadrupole_coupling_size_MHz": 6.68, "highest_NQR_line_MHz": 1.94}, "O8": {"Vzz_1e21_V_per_m2": 10.0, "asymmetry": 0.41, "isotope": "17O", "quadrupole_coupling_size_MHz": 6.21, "highest_NQR_line_MHz": 1.81}}}, "ground_state": {"method": "r²SCAN+U", "program": "dft", "energy_above_hull_meV_per_atom": 14, "magnetic_order": "ferromagnetic", "kind_of_order_is_decided_in_this_method": false}, "notes_on_the_results": {"notes": ["By Löwdin's projections, Mn's d orbitals hold 4.87 electrons, and dxy + dx²−y² − (dxz + dyz)/2 − dz² is −0.24, with z along the axis of Vzz. These counts move charge from anions to cations, so they compare only between sites with like neighbours, and to about 0.03 electron. A positive imbalance makes Vzz more positive, but uneven p orbitals, which aren't counted, often outweigh it.", "The remaining notes are on the crystal's structure and ground state.", "The magnetic order is undecided, since the lowest states are too close to rank with confidence.", "The gap depends on the order: in r²SCAN+U and on the same k-points, another state, with opposed spins and no net moment, has a gap that is 0.05 eV wider.", "The electrons with a U may settle in several states, and this is the lowest that a search found in this cell."]}, "run_times": {"this_property": ["r²SCAN+U single point with electric field gradients (46 atoms, 64 k-points, spin-polarised): 80 s on 16 vCPUs (AMD EPYC).", "r²SCAN+U single point (46 atoms, 64 k-points, spin-polarised): 1.8 min on 16 vCPUs (AMD EPYC).", "Together these used 50 vCPU-minutes."]}}